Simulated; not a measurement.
{"formula": "Na2LiScCl6", "space_group": "R3", "property": "spin–orbit splittings at the band edges", "method": {"name": "r²SCAN with spin–orbit coupling", "program": "dft", "known_error": "In our tests on 11 semiconductors with no atom heavier than tellurium, r²SCAN's split-off energies were typically 5% under the measured ones (in Carrier and Wei, arXiv:cond-mat/0403409), while its gaps are usually too narrow, and its spin splittings have had only one test against measurement (Sakano et al., arXiv:1205.3005)."}, "notes": ["The bands, and so the gap, were made self-consistent with spin–orbit coupling, with no atom moved.", "Coordinates of k are in the reciprocal axes of the conventional cell.", "The remaining notes are on the crystal's structure and ground state.", "The gap of a halide in r²SCAN is typically 25 to 35% too narrow, by our tests."], "caution": "Some of these results are doubtful; see the notes after them.", "structure": {"cell": {"a": 6.719, "c": 17.669}, "sites": [["Na", "3a", 0, 0, 0], ["Na", "3a", 0, 0, 0.4934], ["Li", "3a", 0, 0, 0.2086], ["Sc", "3a", 0, 0, 0.6975], ["Cl", "9b", 0.0028, 0.387, 0.4412], ["Cl", "9b", 0.0568, 0.7057, 0.2774]], "relaxed_in": "r²SCAN", "starting_structure": "a calculated one from the Alexandria database"}, "values": {"r²SCAN_gap_without_the_coupling_eV": 4.48, "r²SCAN_gap_with_the_coupling_eV": 4.46, "valence_top_at": "Γ", "conduction_bottom_at": "zone-boundary point k = (0.5, 0, 0.5)", "valence_spin_splitting_meV": 0, "valence_spin_splitting_coefficient_α_eV_Å": "under 0.05", "conduction_spin_splitting_meV": 0, "conduction_spin_splitting_coefficient_α_eV_Å": "under 0.05"}, "ground_state": {"method": "r²SCAN", "program": "dft", "energy_above_hull_meV_per_atom": 11, "magnetic_order": "none"}, "notes_on_the_results": {"notes": ["Without the coupling, the valence edge at Γ has three levels within 86 meV. With it, the second pair of levels there lies 73 meV lower than the first, and the third 132 meV lower. The closest fit to one threefold level has a split-off energy of 74 meV. That doesn't count as a value, since without the coupling another level lies only 52 meV beyond them, and may be among those pairs.", "Without the coupling, the conduction edge at the zone-boundary point k = (0.5, 0, 0.5) has three levels within 156 meV. With it, the second pair of levels there lies 63 meV higher than the first, and the third 159 meV higher. The closest fit to one threefold level has a split-off energy of 23 meV. That doesn't count as a value, since unrelated levels can fit so small an energy by chance.", "Spins at the valence edge: the band's two branches lie within 1 meV of each other. Near Γ they have no splitting that is linear in k, or one with a coefficient under 0.05 eV Å. The fit gives about 0.027, which is too small to be resolved here.", "Spins at the conduction edge: the band's two branches lie within 1 meV of each other. Near the zone-boundary point k = (0.5, 0, 0.5) they have no splitting that is linear in k, or one with a coefficient under 0.05 eV Å. The fit gives about 0.007, which is too small to be resolved here."]}, "run_times": {"this_property": ["r²SCAN+SOC single point with band energies (10 atoms, 50 k-points, with a search for the band edges over many further k-points): 19 s on 16 vCPUs (Intel Xeon)."]}}